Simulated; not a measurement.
{"formula": "Gd", "space_group": "P6_3/mmc", "property": "surface energy and work function", "of": {"face": "(1 0 -1 1)", "termination": "Gd, with Gd at 0.46 Å beneath it as cut"}, "method": {"name": "r²SCAN on a slab", "program": "dft", "known_error": "In our r²SCAN tests on four faces of Fe and Ni, work functions were 0.25 to 1.0 eV too low, and Fe's mean surface energy matched measurement; other magnets' are untested."}, "notes": ["The slab was started in the crystal's magnetic order, and no other was tried at the face.", "The surface stress is rough: in our test on one face of a metal, it went from 0.8 to 1.9 N/m with the mesh and the thickness.", "The moments are sizes, for each element's outermost atoms, however deep those lie. Each is within a sphere whose radius is about 0.4 of its atom's shortest bond, so a change in that bond at the face changes the value by that alone.", "The cut breaks 28.7 Gd–Gd (3.63 to 3.64 Å) bonds per nm², for the two new faces together.", "The slab is bare and stoichiometric. A learned potential (PET-OMat, with Tb for Gd) chose its cut and starting positions, from which r²SCAN relaxed it. A reconstruction may have been missed, and no other thickness was tried.", "The remaining notes are on the crystal's structure and ground state.", "r²SCAN can choose the wrong magnetic order in a metal."], "structure": {"cell": {"a": 3.639, "c": 5.908}, "sites": [["Gd", "2c", "1/3", "2/3", 0.25]], "relaxed_in": "r²SCAN", "starting_structure": "a measured one from the Crystallography Open Database", "slab": {"atoms": 12, "thickness_A": 16.7, "surface_cell": {"a": 3.64, "b": 6.94, "gamma": 74.8}}}, "values": {"surface_energy_J_per_m2": 0.95, "work_function_eV": 3.32, "tensile_surface_stress_averaged_over_directions_N_per_m": 0.9, "outer_atoms_move_out_from_slab_middle_A": {"Gd": -0.06}, "moment_within_spheres_of_topmost_atoms_μB": {"Gd": 7.78}, "their_moment_within_spheres_in_the_crystal_μB": {"Gd": 7.59}}, "measured": ["The measured work function is 3.1 ± 0.15 eV, at room temperature, by photoelectric yield, on a polycrystalline film (Eastman, Physical Review B, 1970).", "A measured value depends on the face, and on how clean and flat the surface was.", "Measured on Gd (hcp, P63/mmc): work function 3.1 eV.", "Measured on Gd (P63/mmc): work function 3.1 eV.", "Measured on Gd (P63/mmc): work function 3.07 eV (thermionic)."], "ground_state": {"method": "r²SCAN", "program": "dft", "energy_above_hull_meV_per_atom": 0, "magnetic_order": "ferromagnetic"}, "run_times": {"this_property": ["The learned potential PET-OMat, first guess at the structure, which DFT may not use (2 atoms): 11 s on 4 vCPUs (Intel Xeon).", "The learned potential PET-OMat, screening and relaxations of candidate slabs, 3 runs (at most 96 atoms): from 17 s (1 face) to 65 s (12 faces) on 16 vCPUs (AMD EPYC), summing to 1.8 min.", "r²SCAN relaxation in a fixed cell, 3 runs (spin-polarised, cell with vacuum): from 15 s (6 atoms, 100 k-points, 3 steps) to 60 s (12 atoms, 60 k-points, 4 steps) on 16 vCPUs, summing to 1.9 min.", "r²SCAN single point, 2 runs (spin-polarised, cell with vacuum): 47 s (10 atoms, 150 k-points) and 86 s (12 atoms, 120 k-points) on 16 vCPUs (AMD EPYC).", "r²SCAN single point, 4 runs (spin-polarised): from 11 s (2 atoms, 2,475 k-points) to 75 s (2 atoms, 2,880 k-points) on 4 vCPUs (AMD EPYC), summing to 2.8 min.", "Together these used 1.8 vCPU-hours.", "These runs were for 3 cuts of its faces together."]}}